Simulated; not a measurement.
{"formula": "RbK2Bi", "space_group": "P-6m2", "property": "band gap", "method": {"name": "HSE06, without phonons or spin–orbit coupling, but for the values that name the coupling", "program": "dft", "known_error": "In our tests on 27 semiconductors to which it gave under 1 eV, HSE06 missed the measured gap by 0.2 eV on average."}, "notes": ["The change that spin–orbit coupling makes to the gap is from HSE06 made self-consistent with it.", "In our tests on 16 gaps under 4 eV, HSE06 with the coupling was 0.2 eV narrower than measured on average, and it can be 1 eV narrower in an ionic crystal."], "caution": "Some of these results are doubtful; see the notes after them.", "values": {"band_gap_eV": 0.42, "gap_type": "indirect", "valence_top_at": "H", "conduction_bottom_at": "Γ", "least_direct_gap_eV": 0.49, "least_direct_gap_at": "Γ", "band_gap_with_spin_orbit_eV": 0.0}, "structure": {"cell": {"a": 6.18, "c": 11.144}, "sites": [["Rb", "2g", 0, 0, 0.3341], ["K", "1c", "1/3", "2/3", 0], ["K", "1d", "1/3", "2/3", 0.5], ["K", "2i", "2/3", "1/3", 0.1673], ["Bi", "1a", 0, 0, 0], ["Bi", "1f", "2/3", "1/3", 0.5]], "relaxed_in": "r²SCAN+rVV10", "starting_structure": "a calculated one from the Open Quantum Materials Database"}, "ground_state": {"method": "r²SCAN+rVV10", "program": "dft", "energy_above_hull_meV_per_atom": 22, "band_gap_eV": 0.3, "band_gap_with_spin_orbit_eV": 0.0, "magnetic_order": "none"}, "notes_on_the_results": {"notes": ["With the coupling, any gap is under 0.05 eV.", "The remaining notes are on the crystal's structure and ground state.", "The crystal lies 22 meV per atom above another structure of this formula, one from the Materials Project in space group Fm-3m.", "Spin–orbit coupling takes the ground state's density of states at the Fermi level from 0.00 to 0.25 per eV per atom."]}, "run_times": {"this_property": ["HSE06 single point with band energies, 3 runs (8 atoms): from 32 s (18 k-points, bands at 3 k-points) to 68 s (75 k-points, bands at 6 k-points) on 16 vCPUs (Intel Xeon), summing to 2.5 min.", "HSE06+SOC single point with band energies (8 atoms, 32 k-points, bands at 1 k-point): 2.3 min on 16 vCPUs (Intel Xeon).", "Together these used 76 vCPU-minutes."]}}